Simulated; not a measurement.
{"formula": "Ag3Pd3IrO8", "space_group": "C2/m", "property": "band gap", "method": {"name": "HSE06, without phonons or spin–orbit coupling", "program": "dft", "known_error": "In our one test on a magnet of a 4d or 5d metal HSE06's gap was about 2 eV wider than the measured one, and in 44 magnetic insulators of 3d metals it missed by 0.7 eV on average."}, "notes": ["Whether the gap is direct is judged in the zone of the magnetic cell, which is twice as large as the crystal's primitive cell and folds its bands.", "HSE06 with spin–orbit coupling isn't set up here for magnets.", "Spin–orbit coupling, which is left out, may change this gap.", "An atomic sphere holds only a third to three quarters of a 4d or 5d ion's spin.", "The remaining notes are on the crystal's structure and ground state.", "Without a U, r²SCAN can turn an insulating oxide or halide with moments into a metal.", "The magnetic orders were compared without spin–orbit coupling, which is strong on Ir, and can change which is lowest.", "r²SCAN can give a metal moments that are too large, or that the real one lacks, and can choose the wrong order."], "caution": "Some of these results are doubtful; see the notes after them.", "structure": {"cell": {"a": 12.416, "b": 6.068, "c": 6.153, "beta": 117.35}, "sites": [["Ag", "2a", 0, 0, 0], ["Ag", "4f", 0.25, 0.25, 0.5], ["Pd", "2d", 0, 0.5, 0.5], ["Pd", "4e", 0.25, 0.25, 0], ["Ir", "2c", 0, 0, 0.5], ["O", "4i", 0.1466, 0, 0.8069], ["O", "4i", 0.3251, 0, 0.237], ["O", "8j", 0.0561, 0.2459, 0.3638]], "relaxed_in": "r²SCAN", "starting_structure": "a calculated one from the Alexandria database"}, "values": {"band_gap_eV": 0.84, "gap_type": "direct", "least_direct_gap_eV": 0.84, "band_gap_with_spin_orbit_eV": null, "sizes_of_the_largest_moments_within_atomic_spheres_μB": {"Ir": 0.76, "O": 0.12}}, "ground_state": {"method": "r²SCAN", "program": "dft", "energy_above_hull_meV_per_atom": 76, "band_gap_eV": 0.0, "band_gap_with_spin_orbit_eV": 0.0, "magnetic_order": "antiferromagnetic"}, "notes_on_the_results": {"notes": ["HSE06 can hold up moments and open a false gap in a compound of a 4d or 5d metal that is really a metal, as many ruthenates and molybdates are.", "The structure was relaxed as a metal's, since r²SCAN leaves it no gap.", "The remaining notes are on the crystal's structure and ground state.", "In its magnetic order, a distortion strains the crystal by up to 0.2%, which is averaged out in the structure that is given.", "Spin–orbit coupling takes the ground state's largest spin moment from 0.52 to 0.35 μB."]}, "run_times": {"this_property": ["HSE06 single point with band energies, 3 runs (30 atoms, 48 k-points, spin-polarised): from 2.6 min (bands at 13 k-points) to 5.3 min (bands at 7 k-points) on 32 vCPUs, summing to 13 min.", "PBEsol+U single point, 5 runs (30 atoms, 8 k-points, spin-polarised): 20 to 40 s each on 4 vCPUs (Intel Xeon), summing to 2.5 min.", "PBEsol+U search for the lowest filling of the orbitals (30 atoms, 8 k-points, spin-polarised, light settings): 49 s on 4 vCPUs (Intel Xeon).", "Together these used 7.1 vCPU-hours."]}}